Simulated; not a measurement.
{"formula": "Pr4CoBr5", "space_group": "C2/m", "property": "band gap", "method": {"name": "HSE06, without phonons or spin–orbit coupling", "program": "our DFT code", "known_error": "In our tests on 44 magnetic insulators of 3d metals, HSE06 missed the measured gap, mostly an edge of absorption, by 0.7 eV on average, and was usually too wide."}, "notes": ["Whether the gap is direct is judged in the zone of the magnetic cell, which is twice as large as the crystal's primitive cell and folds its bands.", "Real 4f levels can lie within the gap, and absorb light below it.", "HSE06 can hold up moments and open a false gap in a compound that is really a metal, as many with one d electron or a mixed valence are.", "The remaining notes are on the crystal's structure and ground state.", "Pr is calculated as trivalent, with its 4f electrons held in the core, so their moment and levels are left out. Its PAW file is pslibrary's, regenerated with an added f projector that was set by agreement with VASP.", "Without a U, r²SCAN+rVV10 can turn an insulating oxide or halide with moments into a metal.", "r²SCAN+rVV10 can give a metal moments that are too large, or that the real one lacks, and can choose the wrong order."], "caution": "The crystal's structure or ground state is in some doubt; see the notes after the results.", "structure": {"cell": {"a": 18.845, "b": 4.049, "c": 8.608, "beta": 105.71}, "sites": [["Pr", "4i", 0.1523, 0, 0.0925], ["Pr", "4i", 0.501, 0, 0.2194], ["Co", "2a", 0, 0, 0], ["Br", "2c", 0, 0, 0.5], ["Br", "4i", 0.3284, 0, 0.1631], ["Br", "4i", 0.3298, 0, 0.6408]], "relaxed_in": "r²SCAN+rVV10", "starting_structure": "a calculated one from the Alexandria database"}, "values": {"band_gap_eV": 0.2, "gap_type": "indirect", "least_direct_gap_eV": 0.32}, "ground_state": {"method": "r²SCAN+rVV10", "program": "our DFT code", "energy_above_hull_meV_per_atom": 4, "band_gap_eV": 0.0, "magnetic_order_without_4f_moments": "antiferromagnetic"}, "notes_on_the_results": {"notes": ["The remaining notes are on the crystal's structure and ground state.", "In its magnetic order, a distortion shifts atoms by up to 0.01 Å, which is averaged out in the structure that is given."]}, "run_times": {"this_property": ["Our DFT code, HSE06 single point with band energies, 3 runs (20 atoms, 18 k-points, spin-polarised): from 28 min (bands at 8 k-points) to 44 min (bands at 7 k-points) on 32 vCPUs (Intel Xeon), summing to 1.7 h.", "Our DFT code, PBEsol+U single point, 6 runs (20 atoms, 6 k-points, spin-polarised): 14 to 79 s each on 4 vCPUs, summing to 4.7 min.", "Our DFT code, PBEsol+U single point (20 atoms, 6 k-points, spin-polarised): 38 s on 16 vCPUs (Intel Xeon).", "Our DFT code, PBEsol+U search for the lowest filling of the orbitals (20 atoms, 6 k-points, spin-polarised, light settings): 77 s on 4 vCPUs (Intel Xeon).", "Together these used 56 vCPU-hours."]}}